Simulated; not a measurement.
{"formula": "Zr2Al", "space_group": "P6_3/mmc", "property": "a calculation that gave no result", "of": {"calculation": "a search for hops in a learned potential", "settings": {"ion": "Zr", "by": "vacancy"}}, "method": {"name": "a search for hops in a learned potential, for the crystal as relaxed in r²SCAN", "program": "UPET 0.3.1, and the DFT code"}, "caution": "The crystal's structure or ground state is in some doubt; see the notes after the results.", "structure": {"cell": {"a": 4.899, "c": 5.937}, "sites": [["Zr", "2a", 0, 0, 0], ["Zr", "2c", "1/3", "2/3", 0.25], ["Al", "2d", "1/3", "2/3", 0.75]], "relaxed_in": "r²SCAN", "starting_structure": "a calculated one from the Materials Project"}, "ground_state": {"method": "r²SCAN", "program": "dft", "energy_above_hull_meV_per_atom": 11, "magnetic_order": "none"}, "notes_on_the_results": {"notes": ["No barrier is given for Zr by vacancies, since the lowest path that was found between Zr's own sites needs a hop of 3.19 Å, while Al's lie 2.83 Å from them, so that a cycle of jumps through those, which isn't tried, may be lower. So DFT had no sound path to calculate. The search ran in the learned potential PET-MAD, in a supercell of 48 atoms that repeats every 9.8 Å, with the crystal's lattice held. The vacancy and its saddles were then relaxed again in a cell of 288 atoms (17.0 Å), whose energies are given. The vacancy is lowest at Zr1. It is 0.34 eV higher at Zr2. Energies are counted from the vacancy's lowest form. The vacancy's lowest hops are one from Zr1 to Zr2, of 3.19 Å, with its saddle at 1.25 eV; one from Zr1 to Zr1, of 2.97 Å along c, at 1.40 eV. Of 3 candidate hops, 2 were followed to a saddle. As the potential relaxes them, without DFT, the hops that it followed to a saddle cross the crystal in all three directions at 1.25 eV, which fails a check and may be far off. That figure doesn't count as a value. Every barrier, place, length and energy here, but the perfect crystal's, comes from structures that the learned potential relaxed and DFT didn't. Within one search, any second potential only recalculates the energies, with no atom moved, and its figures aren't given here.", "The remaining notes are on the crystal's structure and ground state.", "Learned potentials relaxed some other structures of this formula and put them higher, and DFT didn't calculate them, so one may still be lower."]}, "run_times": {"this_calculation": ["The learned potential PET-MAD, relaxations and nudged elastic bands for a vacancy's hops, then single points of the smaller cell in PET-OMat (47 atoms, at least 2 paths, minima and saddles relaxed again with 287 atoms): 81 s on 16 vCPUs (AMD EPYC)."]}}